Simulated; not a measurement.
{"material": "PtTe₂ on α-Ga₂O₃(0001)", "family": "contacts to zinc oxide and gallium oxide", "design": {"semiconductor": "alpha-Ga2O3", "face": "(0001)", "contact": "PtTe2"}, "name": "PtTe₂ on α-Ga₂O₃(0001)", "semiconductor": "alpha-Ga2O3", "semiconductor_face": "(0001)", "contact": "PtTe2", "contact_structure": "relaxed from COD 1537197", "contact_space_group": "P-3m1", "spin": "none, so any magnetic order is left out", "terminating_element": null, "segregated_element": null, "method": "Periodic cells of alternating semiconductor and contact, each with two interfaces and its own orientation of the contact, which takes the strain. The learned potential PET-MAD chose each cell's endings and arrangement. Our DFT code then relaxed all but the semiconductor's middle in r²SCAN (PAW, 480 eV). A barrier joins r²SCAN's Fermi level to the bulk's HSE06 band edges through the electrostatic potential in that middle, with spin–orbit coupling in the valence edge. It and the interface energy are means of the cell's two interfaces. The interface energy is against the bulk semiconductor and the strained contact, whose strain energy is the learned potential's, at the chemical potentials given, which are in the middle of any range that is left free, and against the pure element for any added atoms. That with no reservoir has each cell at the potentials that favour it least, of those that the two crystals allow. A relaxation has settled once its forces are under 0.12 eV/Å and the next step promises under 0.03 eV, or once they are under 0.35 eV/Å and two steps have gained under 0.03 eV.", "check_against_measurements": {"summary": "This method failed its comparison with measurements on such contacts. Against published electron barriers of 28 contacts on ZnO and β-Ga₂O₃, it was 0.57 eV off (root mean square), and 0.28 eV too low on average. The difference between two contacts was 0.75 eV off, which is worse than the 0.25 eV of predicting none, as it makes barriers vary with the metal far more than measured ones do. Compounds and interface energies are unchecked. That comparison came before the search was made to favour stoichiometric faces, and a rerun of most of its cases was still worse than predicting none. The calculated gaps of ZnO and β-Ga₂O₃ are only 2.50 and 4.19 eV, against a measured 3.35 (as quoted in Allen's thesis, University of Canterbury, 2008) and 4.88 (as quoted by Mock et al., Physical Review B 96, 245205, 2017), so hole barriers are probably too low. So these values are this method's, and aren't known to be a real contact's.", "properties": {}}, "notes": ["with one cell, the barrier is that of the arrangement found, and another search could give a different one", "every interface is clean and at 0 K; the search lets the outer 3 to 4 Å of each crystal mix, which for a reactive metal can take up most or all of the contact, as that may be only 11 Å thick", "the search is short and can miss the lowest arrangement, and the barriers have no image lowering or band bending", "the k-mesh is shifted to leave out the zone's centre, so states at a band's very edge aren't sampled; a negative barrier means that the Fermi level lies in the band, and its size is rough", "VASP supplied the band edges' small steps from the k-mesh to the true extrema, and the spin–orbit shift", "in choosing the cells, any more or less O than a stoichiometric face has was priced at whichever end of the semiconductor's range of chemical potentials favours it least"], "electron_barrier_eV": 2.43, "hole_barrier_eV": 2.2, "hse06_band_gap_eV": 4.62, "interface_energy_J_per_m2": 1.3, "interface_energy_with_no_reservoir_J_per_m2": 1.3, "values_are": "means over the cells", "cells_without_a_result": 0, "barrier_standard_error_eV": 0.27, "barrier_standard_error_is": "from the 0.27 eV by which such a contact's cells usually scatter", "chemical_potentials_against_the_elements_eV": {"Ga": -2.59, "O": -1.72, "Pt": -0.64, "Te": -0.32}, "cells": [{"contact_face": "(0001)", "contact_strains_percent": [6.7, 6.7], "area_angstrom2": 64.5, "formula": "Ga54O81Pt12Te24", "electron_barrier_eV": 2.43, "hole_barrier_eV": 2.2, "interface_energy_J_per_m2": 1.3, "k_mesh": [4, 4, 1], "largest_force_eV_per_angstrom": 0.07, "relaxation_settled": true, "thickest_mixed_layer_angstrom": 0.0, "contact_atoms": 36, "contact_atoms_over_3.6_angstrom_from_the_semiconductors": 28, "structure_from_the_learned_potential": {"lattice_angstrom": [[0.0, 8.633, 0.0], [-7.476, -4.317, 0.0], [1.141, 0.626, 36.648]], "species": ["Te", "Te", "Te", "Te", "Pt", "Pt", "Pt", "Pt", "Te", "Te", "Te", "Te", "Ga", "Ga", "Ga", "O", "O", "O", "O", "O", "O", "O", "O", "O", "Ga", "Ga", "Ga", "Ga", "Ga", "Ga", "O", "O", "O", "O", "O", "O", "O", "O", "O", "Ga", "Ga", "Ga", "Ga", "Ga", "Ga", "O", "O", "O", "O", "O", "O", "O", "O", "O", "Ga", "Ga", "Ga", "Ga", "Ga", "Ga", "O", "O", "O", "O", "O", "O", "O", "O", "O", "Ga", "Ga", "Ga", "Ga", "Ga", "Ga", "O", "O", "O", "O", "O", "O", "O", "O", "O", "Ga", "Ga", "Ga", "Ga", "Ga", "Ga", "O", "O", "O", "O", "O", "O", "O", "O", "O", "Ga", "Ga", "Ga", "Ga", "Ga", "Ga", "O", "O", "O", "O", "O", "O", "O", "O", "O", "Ga", "Ga", "Ga", "Ga", "Ga", "Ga", "O", "O", "O", "O", "O", "O", "O", "O", "O", "Ga", "Ga", "Ga", "Ga", "Ga", "Ga", "O", "O", "O", "O", "O", "O", "O", "O", "O", "Ga", "Ga", "Ga", "Te", "Te", "Te", "Te", "Pt", "Pt", "Pt", "Pt", "Te", "Te", "Te", "Te", "Te", "Te", "Te", "Te", "Pt", "Pt", "Pt", "Pt", "Te", "Te", "Te", "Te"], "cartesian_positions_angstrom": [[-3.668, 2.95, -14.48], [-3.667, -1.372, -14.495], [-7.379, 0.81, -14.472], [-7.373, -3.552, -14.47], [-6.122, 2.948, -13.215], [-6.135, -1.372, -13.269], [-2.434, 0.78, -13.265], [-2.436, 5.113, -13.258], [-4.889, 0.788, -12.016], [-4.894, 5.107, -12.006], [-1.124, 2.937, -12.044], [-1.332, 7.264, -11.992], [-2.454, 7.2, -9.339], [-0.04, 2.88, -9.299], [-4.982, 2.873, -9.051], [-3.205, 2.825, -9.023], [-5.74, -1.501, -9.035], [-5.823, 4.439, -8.993], [-5.923, 1.368, -8.991], [-3.421, 5.715, -9.014], [-3.322, 0.106, -9.004], [-0.941, 1.362, -8.979], [-0.83, 4.454, -8.969], [-0.713, 7.128, -8.898], [-4.985, -0.026, -8.106], [-2.493, 4.333, -8.091], [-0.002, 0.012, -8.051], [-4.986, -2.862, -7.758], [-2.489, 1.431, -7.741], [-0.002, 5.746, -7.701], [-4.043, 4.32, -6.776], [-4.209, 1.342, -6.769], [-6.692, -2.986, -6.739], [-4.23, -1.334, -6.754], [-1.734, 2.978, -6.743], [-6.516, 0.002, -6.736], [-6.692, 2.976, -6.728], [-1.724, 5.636, -6.716], [-1.538, 0.019, -6.712], [-0.005, 2.872, -5.89], [-2.498, -1.435, -5.891], [-4.972, 2.88, -5.868], [-4.993, -0.004, -5.319], [-7.477, -4.317, -5.298], [-2.482, 4.321, -5.317], [-3.26, -0.129, -4.486], [-0.752, 1.566, -4.475], [-3.467, 2.888, -4.485], [-5.744, 4.185, -4.474], [-3.249, 5.881, -4.484], [-5.963, -1.436, -4.48], [-0.757, 4.184, -4.477], [-5.731, 1.562, -4.477], [-0.979, 7.198, -4.474], [-2.492, 1.439, -3.657], [-4.984, -2.878, -3.657], [0.0, 5.755, -3.657], [0.0, 2.878, -3.064], [-2.492, -1.439, -3.064], [-4.984, 2.878, -3.064], [-6.72, 0.128, -2.24], [-1.736, 2.75, -2.24], [-6.498, -2.878, -2.24], [-1.736, 0.128, -2.24], [-4.228, -1.567, -2.24], [-1.513, 5.755, -2.24], [-4.228, 4.445, -2.24], [-6.72, 2.75, -2.24], [-4.005, 1.439, -2.24], [-4.984, 0.0, -1.417], [-7.476, -4.316, -1.417], [-2.492, 4.316, -1.417], [-2.492, 1.439, -0.823], [-4.984, 5.755, -0.823], [-7.476, 1.439, -0.823], [-0.757, 1.311, 0.0], [-5.741, -1.311, 0.0], [-0.979, 4.316, 0.0], [-3.249, 5.627, 0.0], [-0.757, 7.322, 0.0], [-3.471, 0.0, 0.0], [-5.741, 1.311, 0.0], [-3.249, 3.006, 0.0], [-5.963, 4.316, 0.0], [0.0, 2.878, 0.823], [-2.492, -1.439, 0.823], [-4.984, 2.878, 0.823], [-4.984, 0.0, 1.417], [-7.476, -4.316, 1.417], [-2.492, 4.316, 1.417], [-4.228, 1.567, 2.24], [-6.72, -0.128, 2.24], [-4.005, -1.439, 2.24], [-6.72, -2.75, 2.24], [-1.736, -0.128, 2.24], [-6.498, 2.878, 2.24], [-1.736, 5.884, 2.24], [-4.228, 4.188, 2.24], [-1.513, 2.878, 2.24], [-2.492, 1.439, 3.064], [-4.984, -2.878, 3.064], [0.0, 5.755, 3.064], [0.0, 2.878, 3.657], [-2.492, -1.439, 3.657], [-4.984, 2.878, 3.657], [-5.737, -1.566, 4.475], [-3.252, 0.132, 4.475], [-5.964, 1.435, 4.474], [-0.757, 7.069, 4.487], [-5.74, 4.448, 4.477], [-0.977, 1.429, 4.485], [-3.239, 2.754, 4.479], [-0.77, 4.446, 4.488], [-3.47, 5.753, 4.481], [-4.986, 0.0, 5.297], [-7.465, -4.319, 5.314], [-2.502, 4.32, 5.322], [-2.482, 1.437, 5.867], [-4.988, -2.872, 5.892], [-0.01, 5.753, 5.891], [-6.526, -0.015, 6.714], [-6.708, 2.995, 6.717], [-6.72, -2.98, 6.733], [-4.2, -1.328, 6.735], [-4.022, 4.314, 6.736], [-4.204, 1.343, 6.729], [-1.74, 5.653, 6.762], [-1.718, 2.974, 6.773], [-1.554, -0.003, 6.777], [-4.986, 2.888, 7.706], [-7.471, -1.431, 7.736], [-2.499, 7.18, 7.762], [-4.986, -0.009, 8.051], [-7.475, 4.299, 8.084], [-2.498, 4.346, 8.114], [-5.701, 1.505, 8.904], [-5.814, 4.181, 8.964], [-5.926, -1.361, 8.964], [-3.427, 2.944, 8.991], [-3.329, -0.116, 8.99], [-0.835, 4.209, 9.016], [-0.932, 7.241, 9.016], [-0.703, 1.494, 9.011], [-3.259, 5.82, 9.043], [-2.476, 1.444, 9.033], [-7.445, 1.437, 9.316], [-5.036, -2.878, 9.332], [-6.165, -2.895, 12.007], [-6.367, 1.426, 12.052], [-2.543, -0.761, 12.024], [-2.545, 3.594, 12.032], [-5.029, 3.588, 13.255], [-5.027, -0.744, 13.253], [-1.321, 5.737, 13.302], [-1.324, 1.419, 13.226], [-0.071, 7.921, 14.497], [-0.065, 3.555, 14.496], [-3.802, 5.738, 14.51], [-3.79, 1.419, 14.473], [-6.287, -2.894, 17.098], [-2.537, -0.747, 17.095], [-6.259, 1.415, 17.085], [-2.541, 3.585, 17.092], [-1.295, 1.42, 18.329], [-5.033, -0.739, 18.331], [-1.293, 5.736, 18.325], [-5.031, 3.578, 18.326], [-0.068, 3.582, 19.576], [-3.783, 1.412, 19.566], [-0.036, 7.891, 19.566], [-3.787, 5.742, 19.564]]}, "structure_relaxed_in_r2scan": {"lattice_angstrom": [[0.0, 8.633, 0.0], [-7.476, -4.317, 0.0], [1.195, 0.751, 36.617]], "species": ["Te", "Te", "Te", "Te", "Pt", "Pt", "Pt", "Pt", "Te", "Te", "Te", "Te", "Ga", "Ga", "Ga", "O", "O", "O", "O", "O", "O", "O", "O", "O", "Ga", "Ga", "Ga", "Ga", "Ga", "Ga", "O", "O", "O", "O", "O", "O", "O", "O", "O", "Ga", "Ga", "Ga", "Ga", "Ga", "Ga", "O", "O", "O", "O", "O", "O", "O", "O", "O", "Ga", "Ga", "Ga", "Ga", "Ga", "Ga", "O", "O", "O", "O", "O", "O", "O", "O", "O", "Ga", "Ga", "Ga", "Ga", "Ga", "Ga", "O", "O", "O", "O", "O", "O", "O", "O", "O", "Ga", "Ga", "Ga", "Ga", "Ga", "Ga", "O", "O", "O", "O", "O", "O", "O", "O", "O", "Ga", "Ga", "Ga", "Ga", "Ga", "Ga", "O", "O", "O", "O", "O", "O", "O", "O", "O", "Ga", "Ga", "Ga", "Ga", "Ga", "Ga", "O", "O", "O", "O", "O", "O", "O", "O", "O", "Ga", "Ga", "Ga", "Ga", "Ga", "Ga", "O", "O", "O", "O", "O", "O", "O", "O", "O", "Ga", "Ga", "Ga", "Te", "Te", "Te", "Te", "Pt", "Pt", "Pt", "Pt", "Te", "Te", "Te", "Te", "Te", "Te", "Te", "Te", "Pt", "Pt", "Pt", "Pt", "Te", "Te", "Te", "Te"], "cartesian_positions_angstrom": [[-3.616, 2.958, -14.529], [-3.654, -1.36, -14.526], [-7.362, 0.832, -14.498], [-7.351, -3.55, -14.502], [-6.078, 2.951, -13.263], [-6.115, -1.369, -13.289], [-2.428, 0.788, -13.284], [-2.428, 5.114, -13.276], [-4.872, 0.816, -12.025], [-4.878, 5.086, -12.021], [-1.088, 2.939, -12.043], [-1.385, 7.272, -11.972], [-2.465, 7.202, -9.354], [-0.044, 2.88, -9.293], [-4.98, 2.873, -8.992], [-3.204, 2.83, -9.009], [-5.747, -1.497, -9.017], [-5.828, 4.437, -8.982], [-5.926, 1.37, -8.977], [-3.423, 5.72, -8.988], [-3.325, 0.105, -8.979], [-0.938, 1.362, -8.968], [-0.831, 4.454, -8.962], [-0.724, 7.13, -8.893], [-4.989, -0.024, -8.092], [-2.493, 4.336, -8.083], [-0.006, 0.008, -8.046], [-4.991, -2.86, -7.754], [-2.487, 1.432, -7.739], [-0.007, 5.747, -7.703], [-4.05, 4.318, -6.77], [-4.211, 1.35, -6.765], [-6.694, -2.987, -6.73], [-4.237, -1.334, -6.739], [-1.735, 2.98, -6.736], [-6.519, 0.006, -6.726], [-6.693, 2.973, -6.725], [-1.725, 5.635, -6.709], [-1.538, 0.02, -6.706], [-0.005, 2.873, -5.888], [-2.501, -1.434, -5.892], [-4.975, 2.88, -5.856], [-4.994, -0.006, -5.316], [-7.48, -4.316, -5.298], [-2.481, 4.321, -5.316], [-3.261, -0.127, -4.483], [-0.752, 1.566, -4.472], [-3.467, 2.89, -4.481], [-5.747, 4.186, -4.472], [-3.25, 5.88, -4.483], [-5.964, -1.437, -4.475], [-0.758, 4.185, -4.474], [-5.731, 1.561, -4.475], [-0.979, 7.198, -4.473], [-2.492, 1.439, -3.657], [-4.984, -2.878, -3.657], [0.0, 5.755, -3.657], [0.0, 2.878, -3.064], [-2.492, -1.439, -3.064], [-4.984, 2.878, -3.064], [-6.72, 0.128, -2.24], [-1.736, 2.75, -2.24], [-6.498, -2.878, -2.24], [-1.736, 0.128, -2.24], [-4.228, -1.567, -2.24], [-1.513, 5.755, -2.24], [-4.228, 4.445, -2.24], [-6.72, 2.75, -2.24], [-4.005, 1.439, -2.24], [-4.984, 0.0, -1.417], [-7.476, -4.316, -1.417], [-2.492, 4.316, -1.417], [-2.492, 1.439, -0.823], [-4.984, 5.755, -0.823], [-7.476, 1.439, -0.823], [-0.757, 1.311, 0.0], [-5.741, -1.311, 0.0], [-0.979, 4.316, 0.0], [-3.249, 5.627, 0.0], [-0.757, 7.322, 0.0], [-3.471, 0.0, 0.0], [-5.741, 1.311, 0.0], [-3.249, 3.006, 0.0], [-5.963, 4.316, 0.0], [0.0, 2.878, 0.823], [-2.492, -1.439, 0.823], [-4.984, 2.878, 0.823], [-4.984, 0.0, 1.417], [-7.476, -4.316, 1.417], [-2.492, 4.316, 1.417], [-4.228, 1.567, 2.24], [-6.72, -0.128, 2.24], [-4.005, -1.439, 2.24], [-6.72, -2.75, 2.24], [-1.736, -0.128, 2.24], [-6.498, 2.878, 2.24], [-1.736, 5.884, 2.24], [-4.228, 4.188, 2.24], [-1.513, 2.878, 2.24], [-2.492, 1.439, 3.064], [-4.984, -2.878, 3.064], [0.0, 5.755, 3.064], [0.0, 2.878, 3.657], [-2.492, -1.439, 3.657], [-4.984, 2.878, 3.657], [-5.736, -1.564, 4.472], [-3.254, 0.132, 4.472], [-5.962, 1.434, 4.473], [-0.757, 7.071, 4.485], [-5.74, 4.447, 4.473], [-0.976, 1.427, 4.48], [-3.239, 2.755, 4.475], [-0.77, 4.444, 4.486], [-3.47, 5.754, 4.478], [-4.986, -0.001, 5.299], [-7.462, -4.319, 5.314], [-2.503, 4.321, 5.32], [-2.481, 1.436, 5.854], [-4.986, -2.872, 5.892], [-0.008, 5.752, 5.887], [-6.524, -0.015, 6.711], [-6.708, 2.993, 6.713], [-6.72, -2.983, 6.723], [-4.197, -1.325, 6.726], [-4.019, 4.312, 6.725], [-4.198, 1.344, 6.728], [-1.738, 5.653, 6.752], [-1.715, 2.967, 6.769], [-1.558, -0.0, 6.775], [-4.984, 2.889, 7.706], [-7.464, -1.435, 7.736], [-2.499, 7.178, 7.759], [-4.985, -0.012, 8.048], [-7.468, 4.3, 8.078], [-2.495, 4.344, 8.1], [-5.695, 1.502, 8.905], [-5.807, 4.184, 8.948], [-5.917, -1.368, 8.955], [-3.425, 2.943, 8.977], [-3.329, -0.116, 8.983], [-0.83, 4.21, 8.998], [-0.925, 7.24, 9.004], [-0.699, 1.491, 9.0], [-3.255, 5.816, 9.021], [-2.473, 1.444, 8.974], [-7.442, 1.435, 9.298], [-5.027, -2.881, 9.35], [-6.126, -2.93, 11.992], [-6.409, 1.398, 12.055], [-2.574, -0.765, 12.036], [-2.576, 3.547, 12.041], [-5.044, 3.556, 13.283], [-5.046, -0.774, 13.276], [-1.355, 5.71, 13.327], [-1.378, 1.392, 13.272], [-0.109, 7.89, 14.528], [-0.101, 3.509, 14.523], [-3.826, 5.7, 14.543], [-3.847, 1.381, 14.521], [-6.275, -2.862, 17.065], [-2.512, -0.727, 17.054], [-6.228, 1.444, 17.062], [-2.529, 3.618, 17.074], [-1.28, 1.432, 18.319], [-5.015, -0.722, 18.322], [-1.29, 5.759, 18.311], [-5.027, 3.605, 18.316], [-0.08, 3.594, 19.571], [-3.777, 1.42, 19.561], [-0.026, 7.899, 19.569], [-3.793, 5.764, 19.58]]}}], "run_times": ["structure search with the learned potential PET-MAD (171 atoms): 1,073 s on 16 vCPUs (AMD EPYC).", "r²SCAN relaxation in our DFT code (171 atoms): 169 s on 16 vCPUs (AMD EPYC).", "r²SCAN single point in our DFT code (171 atoms): 840 s on 16 vCPUs (AMD EPYC)."]}